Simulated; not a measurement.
{"formula": "RbMnScS3", "space_group": "Cmcm", "property": "orbital make-up of the electronic states", "method": {"name": "r²SCAN, with Löwdin's projections of the states", "program": "our DFT code", "known_error": "In our tests on 61 crystals, our DFT code and VASP agreed within 0.05 eV on a centre and 1 point on a share nine times in ten, but another choice of orbitals often changes a share by 10 to 60% of itself, and typically moves a centre by 0.1 eV, or by 0.3 for an early metal's d and 0.7 for a metal's p."}, "notes": ["Our DFT code projects the states on free atoms' orbitals, made orthogonal by Löwdin's method, and our own script averages over energy, so counts and shares are approximate.", "A shell's centre is the mean energy of the middle 80% of its filled states, over all its element's atoms, and its marks are the means around their 10% and 90% points. Its count includes its share of the bonds, so a formally empty shell has one too.", "Energies are from the valence-band top, and states are counted down to −12 eV, or −17 for Rb 4p, Sc 3d and S 3p. A shell may have gaps between its marks, so its centre is a mean and needn't be a level. Weight in a distant band can pull a mark far out, and the centre too.", "The shares of the highest filled and the lowest empty state are means over any states that are degenerate with them. Those within 0.3 eV can differ, since a flatter band nearby can outweigh that state.", "The rest of the states lies in shells that aren't named, such as most elements' outer s, or in no orbital, as between the atoms. Most metals' empty p shells aren't projected on, so their neighbours' counts and shares take in part of that weight.", "The d shell of Sc is wide enough to take in part of the neighbours' states, so its weight in the filled states can be too high.", "These states are calculated without spin–orbit coupling, which would split Rb 4p.", "The remaining notes are on the crystal's structure and ground state.", "r²SCAN can choose the wrong magnetic order, or give one to a crystal that really has none."], "caution": "The crystal's structure or ground state is in some doubt; see the notes after the results.", "structure": {"cell": {"a": 3.856, "b": 14.791, "c": 10.185}, "sites": [["Rb", "4c", 0, 0.2603, 0.25], ["Mn", "4c", 0, 0.5387, 0.25], ["Sc", "4a", 0, 0, 0], ["S", "4c", 0, 0.9456, 0.25], ["S", "8f", 0, 0.385, 0.5503]], "relaxed_in": "r²SCAN", "starting_structure": "a calculated one from the Alexandria database"}, "values": {"filled_shells": {"Rb 4p": {"electrons_per_atom": 6.0, "centre_eV": -10.72, "lower_mark_eV": -11.0, "upper_mark_eV": -10.6}, "Mn 3d": {"electrons_per_atom": 5.4, "centre_eV": -2.39, "lower_mark_eV": -4.0, "upper_mark_eV": -0.4}, "Sc 3d": {"electrons_per_atom": 1.6, "centre_eV": null, "lower_mark_eV": null, "upper_mark_eV": -0.9}, "S 3p": {"electrons_per_atom": 5.0, "centre_eV": -2.5, "lower_mark_eV": -4.1, "upper_mark_eV": -0.7}}, "shares_within_0.3_eV_of_the_valence_band_top_percent": {"S 3p": 57, "Mn 3d": 35, "Sc 3d": 3, "the rest": 5}, "shares_within_0.3_eV_of_the_conduction_band_bottom_percent": {"Sc 3d": 55, "Mn 3d": 32, "S 3p": 7, "the rest": 6}, "shares_of_the_highest_filled_state_percent": {"S 3p": 61, "Mn 3d": 32, "Sc 3d": 3, "the rest": 4}, "shares_of_the_lowest_empty_state_percent": {"Sc 3d": 64, "Mn 3d": 25, "S 3p": 5, "the rest": 5}}, "ground_state": {"method": "r²SCAN", "program": "our DFT code", "energy_above_hull_meV_per_atom": 17, "magnetic_order": "antiferromagnetic"}, "notes_on_the_results": {"notes": ["Part of Sc 3d lies far down, among the s bands, which pull its lower mark down to −9.0 eV, and can pull its centre too, which comes out at −2.79 eV, so neither is given as a value.", "The highest energy at which Rb 4p holds most of the states is −10.56 eV, and the next band begins 5.70 eV above that.", "The remaining notes are on the crystal's structure and ground state.", "Without a U, the gap in r²SCAN of a compound with moments on an open d shell can be several times too narrow."]}, "run_times": {"this_property": ["Our DFT code, r²SCAN single point with density of states (24 atoms, 48 k-points, 384-point k-mesh for the density of states, spin-polarised): 4.9 min on 16 vCPUs (Intel Xeon)."]}}